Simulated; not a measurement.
{"formula": "CuGa3As2Te2", "space_group": "P-4m2", "property": "point defect", "of": {"defect": "Te on As's site"}, "method": {"name": "DD-RSH-CAM supercell at one k-point, with the atoms held where r²SCAN+rVV10 left them after a search in PBEsol, and corrected for its size", "program": "VASP 6.6.1, with our DFT code for the band gap and the permittivities, and pydefect 0.10.1 for the correction", "known_error": "This sort of defect wasn't checked systematically, but donors' levels deeper than 0.1 eV were 0.4 eV from measured ones on average, and anion vacancies' 0.2 eV."}, "notes": ["Those differ slightly, which adds to the error of any difference between the runs, and can by itself fail a check.", "Charges from +1 to −1 were calculated, in a supercell of 64 atoms whose images lie 11.6 Å apart. There, at one mean-value k-point, away from Γ, VASP relaxed eleven defect structures with PBEsol, and then, with r²SCAN+rVV10, the best at each charge that the defect held. A relaxation stops, often at its first step in the second functional, once it is predicted to gain under 4 meV more in the first or 8 meV in the second, and that gain is counted. One that runs out of steps may have up to 50 meV left. The size correction (after Kumagai and Oba) uses a static permittivity of 12.3 to 12.5 by axis, from our DFT code's perturbation theory with r²SCAN. That functional gives this crystal a direct gap of only 0.42 eV, so the permittivity is a rough one, from a coarse k-mesh that avoids the points of high symmetry.", "Only the nearest neighbours are listed, so longer bonds may be left out.", "A shallow level's depth isn't the hybrid's own, since the model takes its mass and permittivity from the study in r²SCAN.", "The remaining notes are on the crystal's structure and ground state.", "r²SCAN+rVV10 puts Cu's and Ag's filled d levels too high, so such a compound's gap is typically 0.6 to 1.1 eV too narrow, and can close.", "With spin–orbit coupling a gap in r²SCAN+rVV10 is usually too narrow, so it needn't be nearer the real one than the gap without."], "values": {"host_band_gap_eV": 1.15, "stable_charges": [1, 0], "transition_levels": [{"charges": "+1/0", "above_valence_band_eV": 1.15, "below_conduction_band_eV": 0.0, "kind": "shallow donor"}]}, "structure": {"cell": {"a": 4.098, "c": 11.733}, "sites": [["Cu", "1a", 0, 0, 0], ["Ga", "1d", 0, 0, 0.5], ["Ga", "2f", 0.5, 0.5, 0.2653], ["As", "2g", 0, 0.5, 0.3822], ["Te", "2g", 0, 0.5, 0.8742]], "relaxed_in": "r²SCAN+rVV10", "starting_structure": "a calculated one, made by putting other elements into a structure from the Materials Project or the Crystallography Open Database and relaxing it with the learned potential PET-OMat"}, "ground_state": {"method": "r²SCAN+rVV10", "program": "our DFT code", "energy_above_hull_meV_per_atom": 16, "magnetic_order": "none"}, "notes_on_the_results": {"notes": ["VASP then ran DD-RSH-CAM on three of the defect's structures and on the perfect cell, with the atoms held. Those are the states that were stable in r²SCAN or might become so, and the hybrid hasn't tested any other charge. The valence-band top is the perfect cell's highest level, moved by r²SCAN's step from its k-point to the true top, and the gap of 1.1 eV is DD-RSH-CAM's by our DFT code. These values leave out spin–orbit coupling, which narrows the ground state's gap by 0.12 eV. DD-RSH-CAM's share of exact exchange falls from 100% at short range to 8% at long range, which is the inverse of the crystal's electronic permittivity, and is half way between at 0.4 Å. In our tests DD-RSH-CAM gives Cu₂O its measured gap, but makes those of CuCl, CuBr and CuI 0.5 to 0.8 eV too wide.", "As the Fermi level rises through the gap, the defect's charge goes from +1 to 0. (+1/0) is shallow: no deeper state of its electron was found, and a hydrogen-like model with a calculated band mass of 0.082 free-electron masses binds it by under 0.01 eV. No negative state was found to be stable in the gap (though the crossing (+1/−1) lies only 0.25 eV inside the conduction band).", "Counting from the valence-band top, the study from r²SCAN+rVV10's energies, in HSE06's gap of 0.9 eV, has (+1/0) shallow, under 0.01 eV from the conduction-band bottom by a hydrogen-like model.", "At a charge of +1, it has 4 Ga at 2.69 Å, where As had 4 Ga at 2.47 Å.", "In DD-RSH-CAM some of the charge is in a band at a charge of 0, so that state is left out.", "At a charge of −1 the extra electrons spread widely from each of the search's usual starting structures that settled in PBEsol, whose conduction band lies too low. So four distorted starting structures were relaxed again at a k-point where that band lies 0.78 eV higher. The lowest structure that kept those electrons localised was relaxed in r²SCAN+rVV10 at the usual k-point, and kept them there too.", "These further numbers aren't settled. A state at a charge of 0 isn't counted, since some of the charge is in a band. If it is counted, then by DD-RSH-CAM's own states, at +1, 0 and −1, (+1/0) lies 0.11 eV inside the conduction band. The energy of so spread an electron depends on the cell. At its one k-point, the perfect crystal's lowest empty level lies 0.41 eV above the conduction-band bottom, and the electron gains up to 0.13 eV by exchange with itself."]}, "run_times": {"this_property": ["Our DFT code, r²SCAN DFPT permittivity and Born charges with their ground state (8 atoms, 196 k-points, further k-points of its own for the field's response): 2.9 min on 4 vCPUs (AMD EPYC 9R45).", "Our DFT code, RPA@r²SCAN dielectric matrix at one q-point with its ground state (8 atoms, 4 k-points, 822 empty bands, 150 eV screening cutoff): 16 s on 16 vCPUs (AMD EPYC).", "Our DFT code, DD-RSH-CAM single point (8 atoms, 147 k-points): 79 s on 16 vCPUs (AMD EPYC).", "Our DFT code, DD-RSH-CAM's screened stand-in single point with band energies (8 atoms, 147 k-points, bands at 3 k-points): 2.4 min on 16 vCPUs (AMD EPYC).", "Our DFT code, r²SCAN single point, 2 runs (8 atoms): 11 s (50 k-points) and 14 s (196 k-points) on 4 vCPUs (AMD EPYC).", "Our DFT code, r²SCAN single point with band energies, 3 runs (8 atoms): from 11 s (147 k-points, bands at 4 k-points) to 30 s (128 k-points, bands at 85 k-points) on 4 vCPUs (AMD EPYC), summing to 54 s.", "Our DFT code, HSE06 single point with band energies (8 atoms, 147 k-points, bands at 3 k-points): 2.0 min on 16 vCPUs (AMD EPYC).", "Our DFT code, HSE06 single point (8 atoms, 147 k-points): 60 s on 16 vCPUs (AMD EPYC).", "Our DFT code, r²SCAN DFPT permittivity and Born charges with their ground state (8 atoms, 50 k-points): 6.3 min on 4 vCPUs (AMD EPYC).", "Our DFT code, r²SCAN DFPT Γ-point phonons with their ground state (8 atoms, 50 k-points): 22 min on 4 vCPUs (AMD EPYC).", "pydefect, finite-size charge corrections, 13 runs: 2 to 3 s each on 4 vCPUs, summing to 29 s.", "Its runs, timed or not, include those on the perfect crystal, and the semilocal search for the defect's structures."]}}